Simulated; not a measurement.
{"what": "The least recoil energy that knocks Si off a surface, as in sputtering and in the ion step of plasma atomic layer etching", "surface": "bare Si₀.₅Ge₀.₅(100), with buckled dimers (p(2×2))", "kick": "It's given to the Si atom, 50° from the outward normal, towards one azimuth that was drawn at random from those with no atom straight ahead.", "series": "Other records change the material, its ending, the modifier, its coverage, the kicked atoms or the angle.", "method": "Born–Oppenheimer molecular dynamics in plane-wave PAW DFT, with r²SCAN in VASP, a cutoff of 400 eV and no dipole correction. It has a shifted 2×2 mesh, Gaussian smearing of 0.08 eV, whose free energy it follows, and the PAW files Ge, H and Si.", "search": "The kicked atoms are given one common velocity, and the rest start still, at 0 K. Velocity Verlet moves them on VASP's forces, with no thermostat and a time step that keeps each move under about 0.1 Å. As bonds stretch, the electrons are solved again from spin-polarised starts, and a lower state is taken. A trial near the threshold then goes back to about where that state became the lower. The energy that it still gains is added to the outward motion of the kicked atoms and their ligands. A trial ends once the leading atom has turned back, or has come clear, with whatever it carries, by 2.5 Å more than the covalent radii's sum and at least 4 Å, or by 0.8 Å less once it's over the whole slab and pulled by under 0.2 eV/Å. One that does neither in 1.6 ps or 700 steps, or that nears the slab's next image, counts as not leaving. One that is clear counts as leaving if it has energy to spare. That is its kinetic energy along the normal, less the binding that remains and the numerical drift of the total energy, of which a hot molecule, or one with atoms that weren't kicked, is charged only its rise's share. The binding comes from the slab and the fragment calculated apart, each neutral and as it stands. Kicks are tried until one that takes it off and one that doesn't lie within 6%. That assumes that a stronger kick never does less, which can fail where the atom runs into others or can take them with it. Where that seemed likely, a weaker kick was tried too.", "limits": "This is one site and one direction, and counts only the first flight. What leaves is taken to be neutral, and the electrons stay in their lowest state that was found. Their total spin is free to change, which a real flight may be too quick for, and would then cost more. There are no vibrations, which would spread the threshold, and no spin–orbit coupling, which would lower it for a heavy open-shell atom. It isn't the ion energy at which sputtering begins, since an ion passes on only part of its energy, and that has to be turned outwards.", "check_against_measurements": "Three thresholds in r²SCAN were checked against electron-beam damage. A threshold's largest part is the energy to free an atom, which was checked by 24 elements' cohesive energies, without zero-point or spin–orbit terms. In r²SCAN those are a mean of 0.36 eV (6%) off, and the differences between elements 0.51 eV (25%), of which 94% have the right sign. The three thresholds meet the marks that were set beforehand, and those differences miss theirs, of 20%. Neither check has a surface of this sort, so it's unchecked.", "slab": "Ge₂₈H₁₆Si₂₈, over 122 Å². The slab was cut from the bulk crystal, with 7 atomic layers and an H-capped back. The lowest 2 layers and their H are held. The alloy is one random arrangement, with each layer half Ge and every dimer Si–Ge, whereas Ge gathers at a real face. Its lattice is r²SCAN+rVV10's, from our DFT code. Its free atoms were relaxed in r²SCAN in VASP, to a largest force of 0.04 eV/Å.", "threshold_in_r²SCAN": {"eV": 6.93, "between_eV": [6.835, 7.029], "found": "as the middle of those two kicks, to within 1.4%", "the_Si_leaves_just_above_it_as": "Si", "ratio_to_the_frozen_removal_energy": 1.17, "note": "After a kick of 6.835 eV, Si turns back, with any bonds to the slab stretched far or broken. It then still has 1.0 eV of sideways motion, and wasn't followed further, so it might bounce off, and a kick under this threshold remove it in the end."}, "the_kicked_atoms": {"about": "In r²SCAN, before the kick. Bonds are judged by distance, up to 1.25 times the covalent radii's sum, but none is counted between a compound's cations, and only one for an H on a non-metal. Bader's charges scatter by about 0.1 e between like atoms, and divide a bond between the host's own atoms unreliably.", "kicked_mass_Da": 28.1, "depth_of_the_Si_under_the_highest_atom_Å": 0.88, "bonds_to_the_rest_Å": {"Si–Ge": [2.35, 2.38, 2.45]}, "in_the_way": "Going straight, a kicked Si would pass 2.04 Å from Ge 45. They're 2.35 Å apart at rest, and their covalent radii sum to 2.31. So it probably has to squeeze past, and the threshold may not be a measure of its bonds alone.", "Bader_charges_e": {"the_kicked_Si": 0.23, "mean_of_the_atoms_that_hold_it": {"Ge": -0.16}}, "the_slab's_gap_on_these_k_points_eV": 0.58}, "frozen_removal_energy": {"about": "The energy to take the kicked atoms far away with every atom frozen, theirs and the slab's, as single points on the r²SCAN structure. The slab and the free atoms are each neutral, and each the lowest that a few starting spins led to. The other methods start from r²SCAN's electronic states, and only rVV10 has long-range dispersion. Nothing relaxes, so it's more than a desorption energy.", "eV": {"r²SCAN": 5.94, "r²SCAN+rVV10": 6.1, "PBEsol": 6.21, "RPBE": 5.18, "HSE06": 6.0}, "the_methods": "agree that it costs energy", "spread_eV": 1.02, "spread_%_of_r²SCAN's": 17.2, "moments_in_r²SCAN_μB": {"free Si": 2, "the slab that is left": 0.0}}, "trials_in_r²SCAN": [{"kick_eV": 6.835, "outcome": "the Si turned back, while still moving fast sideways", "after_fs": 321, "steps_calculated": 110, "highest_rise_Å": 4.55, "gained_by_changes_of_spin_state_eV": 0.04, "drift_of_the_total_energy_%_of_the_kick": -0.5}, {"kick_eV": 7.029, "outcome": "Si leaves", "after_fs": 162, "steps_calculated": 70, "highest_rise_Å": 4.18, "kinetic_energy_along_the_normal_eV": 0.22, "binding_that_remains_eV": 0.15, "spare_eV": 0.09, "gained_by_changes_of_spin_state_eV": 0.04, "drift_of_the_total_energy_%_of_the_kick": -0.4}, {"kick_eV": 7.416, "outcome": "Si leaves", "after_fs": 130, "steps_calculated": 65, "highest_rise_Å": 4.05, "kinetic_energy_along_the_normal_eV": 0.49, "binding_that_remains_eV": 0.15, "spare_eV": 0.35, "gained_by_changes_of_spin_state_eV": 0.04, "drift_of_the_total_energy_%_of_the_kick": -0.1}, {"kick_eV": 8.046, "outcome": "Si leaves", "after_fs": 113, "steps_calculated": 64, "highest_rise_Å": 4.06, "kinetic_energy_along_the_normal_eV": 0.86, "binding_that_remains_eV": 0.14, "spare_eV": 0.74, "gained_by_changes_of_spin_state_eV": 0.03, "drift_of_the_total_energy_%_of_the_kick": -0.2}, {"kick_eV": 13.41, "outcome": "Si leaves", "after_fs": 70, "steps_calculated": 62, "highest_rise_Å": 4.04, "kinetic_energy_along_the_normal_eV": 3.74, "binding_that_remains_eV": 0.14, "spare_eV": 3.6, "gained_by_changes_of_spin_state_eV": 0.09, "drift_of_the_total_energy_%_of_the_kick": -0.1}], "the_slowest_flight_that_left": {"about": "In r²SCAN, after the kick of 7.029 eV. The rise, the kinetic energy and the pull are along the normal, for the centre of mass of the kicked atoms with any ligands that hung on them, less any that have broken away. Their moment is that within the PAW spheres, which hold only part of it.", "columns": ["fs", "rise_Å", "kinetic_energy_eV", "the_cell's_potential_energy_eV", "pull_back_eV_per_Å", "moment_μB"], "rows": [[12.16, 0.54, 2.85, 1.6, -0.24, 0.0], [22.95, 1.03, 3.09, 2.24, -0.17, 0.1], [34.53, 1.55, 2.6, 3.06, 1.79, 0.12], [47.98, 2.06, 1.62, 4.34, 1.86, 0.26], [64.67, 2.54, 0.9, 5.18, 1.06, 0.47], [87.41, 3.03, 0.56, 5.46, 0.46, 0.53], [115.31, 3.53, 0.38, 5.57, 0.3, 0.55], [148.07, 4.01, 0.25, 5.63, 0.22, 0.56]], "hardest_pull_eV_per_Å": 2.0, "at_a_rise_of_Å": 1.77, "as_Si_comes_clear": {"angle_from_the_normal_deg": 62, "kinetic_energy_of_its_sideways_motion_eV": 0.8, "kinetic_energy_of_the_slab_eV": 0.33, "largest_move_of_an_atom_of_the_slab_Å": 0.59}}, "least_energy_of_a_particle_that_could_give_the_kick": {"about": "By the kinematics of one elastic head-on collision, from the r²SCAN threshold. They hold only for one direct hit from behind the atom, as by an electron that has crossed a thin foil, and aren't thresholds for a plasma's ions.", "an_ion_eV": {"He": 15.9, "Ne": 7.12, "Ar": 7.15, "Kr": 9.22, "Xe": 11.9}, "an_electron_keV": 82.1}, "tests_of_the_method": {"The frozen removal energy in r²SCAN on a Γ-centred 3×3 mesh": {"eV": 5.92, "difference_eV": -0.03, "difference_%": -0.5}, "The frozen removal energy in r²SCAN with harder or semicore PAW files at 600 eV": {"eV": 5.97, "difference_eV": 0.03, "difference_%": 0.5}}, "structure": {"about": "In Å, with atoms counted from 0.", "cell": [[11.067, 0.0, 0.0], [0.0, 11.067, 0.0], [0.0, 0.0, 23.5]], "symbols": ["Si", "Si", "Ge", "Si", "Ge", "Si", "Ge", "Ge", "Ge", "Si", "Ge", "Si", "Si", "Si", "Ge", "Ge", "Si", "Ge", "Ge", "Si", "Ge", "Si", "Si", "Ge", "Si", "Ge", "Si", "Ge", "Si", "Ge", "Ge", "Si", "Ge", "Si", "Si", "Ge", "Si", "Ge", "Ge", "Si", "Ge", "Si", "Si", "Ge", "Ge", "Ge", "Si", "Si", "Si", "Ge", "Si", "Ge", "Si", "Ge", "Si", "Ge", "H", "H", "H", "H", "H", "H", "H", "H", "H", "H", "H", "H", "H", "H", "H", "H"], "positions": [[8.3, 5.533, 2.959], [0.0, 8.3, 2.959], [8.3, 0.0, 2.959], [0.0, 2.767, 2.959], [2.767, 5.533, 2.959], [5.533, 8.3, 2.959], [2.767, 0.0, 2.959], [5.533, 2.767, 2.959], [9.683, 4.15, 4.343], [1.383, 6.917, 4.343], [9.683, 9.683, 4.343], [1.383, 1.383, 4.343], [4.15, 4.15, 4.343], [6.917, 6.917, 4.343], [4.15, 9.683, 4.343], [6.917, 1.383, 4.343], [0.046, 5.525, 5.701], [2.772, 8.252, 5.74], [0.008, 0.031, 5.764], [2.709, 2.831, 5.668], [5.546, 5.516, 5.723], [8.239, 8.325, 5.682], [5.539, 11.062, 5.717], [8.35, 2.715, 5.787], [1.349, 4.144, 7.134], [4.185, 6.901, 7.229], [1.42, 9.68, 7.05], [4.092, 1.407, 6.981], [6.957, 4.139, 7.059], [9.64, 6.915, 6.971], [6.889, 9.685, 7.175], [9.735, 1.38, 7.242], [2.728, 5.491, 8.624], [5.54, 8.308, 8.645], [2.763, 11.052, 8.359], [5.539, 2.772, 8.406], [8.274, 5.542, 8.354], [11.055, 8.318, 8.389], [8.348, 11.049, 8.654], [0.043, 2.764, 8.575], [4.063, 3.987, 10.046], [7.016, 6.879, 9.853], [4.064, 9.745, 9.845], [6.992, 1.523, 10.035], [9.617, 4.204, 9.869], [1.455, 7.081, 10.019], [9.643, 9.507, 9.99], [1.479, 1.324, 9.836], [6.188, 4.841, 10.642], [8.656, 7.818, 11.494], [4.861, 0.705, 10.642], [7.906, 3.323, 11.544], [10.392, 6.308, 10.661], [2.402, 8.883, 11.497], [0.643, 10.357, 10.606], [3.112, 2.185, 11.531], [7.483, 4.721, 2.046], [9.133, 6.326, 2.044], [0.831, 9.102, 2.049], [10.237, 7.505, 2.044], [7.467, 10.225, 2.018], [9.121, 0.841, 2.006], [10.257, 1.954, 2.036], [0.807, 3.582, 2.037], [3.584, 6.371, 2.0], [1.93, 4.685, 2.029], [6.342, 9.119, 2.042], [4.724, 7.488, 2.036], [1.928, 10.234, 2.017], [3.598, 0.842, 2.015], [6.372, 3.599, 2.017], [4.704, 1.916, 2.021]], "held_atoms": [0, 1, 2, 3, 4, 5, 6, 7, 8, 9, 10, 11, 12, 13, 14, 15, 56, 57, 58, 59, 60, 61, 62, 63, 64, 65, 66, 67, 68, 69, 70, 71], "kicked_atoms": [52], "direction_of_the_kick": [0.765, -0.048, 0.643], "moves_of_over_0.2_Å_by_the_end_of_the_trial_at_7.029_eV": {"Si 36": [0.12, -0.04, 0.19], "Ge 44": [0.25, 0.35, 0.36], "Si 48": [0.12, 0.06, 0.17], "Ge 49": [0.44, -0.36, -0.16], "Si 52": [4.16, -0.99, 4.18]}}, "run_times": ["r²SCAN relaxation in VASP (72 atoms): 270 s on 32 vCPUs (AMD EPYC).", "single point in VASP (r²SCAN), 10 runs (71 to 72 atoms): 48 to 2,277 s each on 32 vCPUs (AMD EPYC, Intel Xeon).", "single points of a free atom or molecule in VASP, in several spin states (r²SCAN), 2 runs (1 atoms): 33 to 129 s each on 16 vCPUs (AMD EPYC).", "a leg of a r²SCAN trajectory in VASP, 11 runs (72 atoms): 1,681 to 4,746 s each on 32 vCPUs (AMD EPYC, Intel Xeon).", "single points in VASP (r²SCAN, r²SCAN+rVV10, PBEsol, RPBE), 2 runs (71 to 72 atoms): 174 to 320 s each on 32 vCPUs (AMD EPYC).", "single points of a free atom or molecule in VASP, in several spin states (r²SCAN, r²SCAN+rVV10, PBEsol, RPBE) (1 atoms): 51 s on 16 vCPUs (AMD EPYC).", "r²SCAN single point in VASP, with Bader's charges by critic2 (72 atoms): 80 s on 32 vCPUs (AMD EPYC).", "single points in VASP (r²SCAN, HSE06), 2 runs (71 to 72 atoms): 819 to 1,349 s each on 32 vCPUs (AMD EPYC).", "single points of a free atom or molecule in VASP, in several spin states (r²SCAN, HSE06) (1 atoms): 46 s on 16 vCPUs (AMD EPYC)."]}